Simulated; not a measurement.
{"formula": "Ta6O13(TeO3)2", "space_group": "P6_3/m", "property": "point defect", "of": {"defect": "O vacancy", "site": ["O", "12i", 0.057, 0.6324, 0.561]}, "method": {"name": "r²SCAN+rVV10 supercell at one k-point, searched from several starting structures in PBEsol, corrected for its size, and set against HSE06's band edges", "program": "VASP 6.6.1, with our DFT code for the band edges and the permittivity, and pydefect 0.10.1 for the correction", "known_error": "Seven anion vacancies' levels were 0.6 eV from measured ones on average; formation energies were 0.5 eV off for Schottky and Frenkel pairs, nearly all in halides, and a like calculation of neutral oxygen vacancies was 0.8 eV off."}, "notes": ["In such a compound of Ta, HSE06's gap may be too wide as well as too narrow, and the levels' depths err with it. The edges' error also passes into the formation energies of charged states, and of those with a shallow or localised carrier.", "The remaining notes are on the crystal's structure and ground state.", "In a wide-gap oxide of Ti, V, Nb, Ta, Mo or W, the gap in r²SCAN+rVV10 is typically 0 to 15% below the measured edge of absorption, by our tests."], "values": {"host_band_gap_eV": 4.33, "stable_charges": [2, 0], "transition_levels": [{"charges": "+2/0", "above_valence_band_eV": 2.48, "below_conduction_band_eV": 1.85}], "formation_energy_with_fermi_level_at_valence_band_top_eV": {"+2": -3.05, "+1": -0.43, "0": 1.92}, "formation_energy_with_fermi_level_in_mid_gap_eV": 1.29, "growth_for_these_energies": {"favours_the_defect": "most", "chemical_potentials_from_elements_at_0_K_eV": {"O": -1.74}, "in_equilibrium_with": ["elemental Te", "solid Ta₂O₅ (structure by analogy)"]}, "opposite_growth": {"chemical_potentials_from_elements_at_0_K_eV": {"O": -1.1}, "in_equilibrium_with": ["O₂ gas at 1000 K and 1 bar"], "adds_to_formation_energy_eV": 0.64}, "capture_of_a_carrier": {"charge_before": 0, "captures": "hole", "zero_phonon_line_eV": 2.35, "relaxation_energy_eV": 0.76, "mean_phonon_energy_meV": 66, "huang_rhys_factor": null, "classical_barrier_to_nonradiative_capture_eV": 0.84, "emission_peak_if_radiative_eV": 1.59, "emission_width_at_300_K_eV": 0.57}}, "structure": {"cell": {"a": 6.228, "c": 20.575}, "sites": [["Ta", "12i", 0.0015, 0.3615, 0.1588], ["Te", "4f", "1/3", "2/3", 0.5123], ["O", "4f", "1/3", "2/3", 0.1384], ["O", "4f", "1/3", "2/3", 0.6672], ["O", "6h", 0.036, 0.415, 0.25], ["O", "12i", 0.0007, 0.7536, 0.1567], ["O", "12i", 0.057, 0.6324, 0.561]], "relaxed_in": "r²SCAN+rVV10", "starting_structure": "a guess, made by putting other elements into another crystal's structure, and relaxing or resizing it with learned potentials"}, "ground_state": {"method": "r²SCAN+rVV10", "program": "our DFT code", "energy_above_hull_meV_per_atom": 0, "magnetic_order": "none"}, "notes_on_the_results": {"notes": ["Charges from +2 to −2 were calculated, in a supercell of 162 atoms whose images lie 10.8 Å apart. There, at one mean-value k-point, away from Γ, VASP relaxed 14 defect structures with PBEsol, and then, with r²SCAN+rVV10, the best at each charge that the defect held. A relaxation stops, often at its first step in the second functional, once it is predicted to gain under 4 meV more in the first or 8 meV in the second, and that gain is counted. One that runs out of steps may have up to 50 meV left. The size correction (after Kumagai and Oba) uses a static permittivity of 25 to 31 by axis. Of three sites it is on the one that is lowest at a charge of +2, by 0.13 and 0.39 eV in PBEsol. Its other charges were started only there, and on another site its levels may differ. Of the five sites that O has, only three were calculated.", "Aligned by the mean electrostatic potential, HSE06's valence-band top lies 0.56 eV below r²SCAN+rVV10's, and its conduction-band bottom 0.33 eV above r²SCAN+rVV10's, whose gap is 3.44 eV with the supercell's settings. These values leave out spin–orbit coupling, which narrows the ground state's gap by 0.05 eV. Unless it is said below, a deep level stays put while those edges move, so its depth changes by that edge's shift.", "The level (+2/0) takes more than one electron at once (negative U), and there the charge +1 lies 0.13 eV higher.", "At a charge of +2, its nearest Te (at first 1.91 Å away) moves about 0.45 Å outwards, and its nearest Ta (at first 2.05 Å away) moves about 0.2 Å outwards. At a charge of 0, its nearest Te (at first 1.91 Å away) moves about 0.3 Å inwards, and its nearest Ta (at first 2.05 Å away) moves about 0.1 Å outwards.", "At a charge of 0 the defect can capture a hole from the valence-band top, which frees 2.35 eV. The atoms then move, by 5.2 amu^½ Å in mass-weighted distance, and give 0.76 eV to phonons, so the emission peaks at 1.59 eV. Of that relaxation, 0.17 eV is the correction for the cell's size, mostly for the ions' polarisation beyond it. The motion and its forces are only those within the cell. By the forces that set off that motion, the phonons' mean energy is 66 meV, and so the Huang–Rhys factor is 11. That makes the band 0.53 eV wide at half its height in the cold, and 0.57 eV at 300 K. The two states' parabolas cross 0.84 eV up, which is the classical barrier to capture without light. Any error in HSE06's gap passes into these energies. This capture is at the level (+1/0), 2.35 eV above the valence-band top and 1.98 eV below the conduction-band bottom. That isn't among the levels above, since the state at a charge of +1 misses being stable by 0.13 eV where it comes nearest. In that state, with one unpaired electron and 58% of the atoms' spin on one Te, its nearest Te (at first 1.91 Å away) moves about 0.05 Å inwards, and its nearest Ta (at first 2.05 Å away) moves about 0.2 Å outwards. Stiff modes rule the phonons' mean energy, and far softer ones the atoms' motion, so that Huang–Rhys factor can't be trusted. The hole is taken from its band's edge, though by this method it first traps itself in this crystal, by 0.63 eV, which would lower the zero-phonon line by as much. In our tests in GaN, this method's emission peaks were 0.15 to 0.9 eV too low.", "O₂ is taken as no richer than at 1000 K and 1 bar, and all else is at 0 K. With the Fermi level less than 1.52 eV above the valence-band top its energy is below zero, so it would form until it had pushed the Fermi level back."]}, "run_times": {"this_property": ["Our DFT code, r²SCAN single point, 2 runs (54 atoms): 13 s (32 k-points) and 17 s (72 k-points) on 16 vCPUs.", "Our DFT code, r²SCAN single point with band energies, 4 runs (54 atoms): from 15 s (50 k-points, bands at 4 k-points) to 25 s (32 k-points, bands at 25 k-points) on 16 vCPUs (AMD EPYC), summing to 86 s.", "Our DFT code, HSE06 single point with band energies (54 atoms, 9 k-points, bands at 3 k-points): 2.7 min on 32 vCPUs (AMD EPYC).", "Our DFT code, r²SCAN DFPT Γ-point phonons, permittivity and Born charges with their ground state (54 atoms, 32 k-points, further k-points of its own for the field's response): 5.2 min on 16 vCPUs (AMD EPYC).", "pydefect, finite-size charge corrections, 15 runs: 2 to 5 s each on 4 vCPUs, summing to 49 s.", "Its runs, timed or not, include those on the perfect crystal, and any on an element, but not those behind its hull of competing phases."]}}